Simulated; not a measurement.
{"formula": "ZnRu(NH3)4(NO)(OH)Cl4", "space_group": "Cmc2_1", "property": "band gap", "method": {"name": "HSE06, without phonons or spin–orbit coupling, but for the values that name the coupling", "program": "dft", "known_error": "In our tests on crystals of molecules or rare-gas atoms, HSE06's gap was 2 to 4.6 eV narrower than our G₀W₀'s and 3.8 narrower than one measured band gap, though 0.3 above one edge of absorption."}, "notes": ["If this gap lies between the filled and the empty d levels of Ru, excitations within that shell can absorb light far below it.", "Coordinates of k are in the reciprocal axes of the conventional cell."], "structure": {"cell": {"a": 7.823, "b": 16.209, "c": 9.168}, "sites": [["Zn", "4a", 0, 0.1164, -0.0047], ["Ru", "4a", 0, 0.3889, 0.1103], ["O", "4a", 0, 0.262, 0.3307], ["O", "4a", 0, 0.4825, 0.9724], ["N", "4a", 0, 0.3094, 0.2375], ["N", "8b", 0.1907, 0.4539, 0.2236], ["N", "8b", 0.1936, 0.3382, 0.9757], ["H", "4a", 0, 0.465, 0.5232], ["H", "8b", 0.1481, 0.4783, 0.3205], ["H", "8b", 0.1511, 0.3195, 0.8759], ["H", "8b", 0.2134, 0.1185, 0.458], ["H", "8b", 0.2057, 0.0827, 0.7445], ["H", "8b", 0.2497, 0.2878, 0.0225], ["H", "8b", 0.2335, 0.5022, 0.1621], ["Cl", "4a", 0, 0.0215, 0.4475], ["Cl", "4a", 0, 0.1852, 0.7758], ["Cl", "8b", 0.2511, 0.1468, 0.1024]], "relaxed_in": "r²SCAN+rVV10", "starting_structure": "a calculated one from the Materials Project"}, "values": {"band_gap_eV": 4.36, "gap_type": "direct", "valence_top_at": "zone-boundary point k = (0, 1, 0)", "conduction_bottom_at": "zone-boundary point k = (0, 1, 0)", "least_direct_gap_eV": 4.36, "band_gap_with_spin_orbit_eV": 4.33}, "ground_state": {"method": "r²SCAN+rVV10", "program": "dft", "energy_above_hull_meV_per_atom": 45, "band_gap_eV": 3.05, "magnetic_order": "none"}, "notes_on_the_results": {"notes": ["The conduction bands are as low at the zone-boundary point k = (0.5, 0.5, 0), to within 0.01 eV.", "The gap with spin–orbit coupling is HSE06's, less the 0.03 eV that the coupling takes from the gap in r²SCAN on this structure."]}, "run_times": {"this_property": ["HSE06 single point with band energies (52 atoms, 12 k-points, bands at 3 k-points): 41 s on 16 vCPUs (Intel Xeon).", "r²SCAN single point, 2 runs (52 atoms): 11 s (3×3×3 k-mesh) and 27 s (72 k-points) on 16 vCPUs (Intel Xeon).", "r²SCAN single point with band energies, 2 runs (52 atoms, 3×3×3 k-mesh): 17 s (bands at 10 k-points) and 40 s (bands at 35 k-points) on 16 vCPUs (Intel Xeon).", "r²SCAN+SOC single point with band energies (52 atoms, 3×3×3 k-mesh, with a search for the band edges over many further k-points): 3.8 min on 16 vCPUs (Intel Xeon).", "Together these used 97 vCPU-minutes.", "Of these, the runs added for a study of the band edges with spin–orbit coupling (methods run: r²SCAN, r²SCAN+SOC) used 86 vCPU-minutes.", "A calculation may also rest on runs that weren't added for it."]}}